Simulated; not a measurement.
{"formula": "TaN", "space_group": "Fm-3m", "property": "relaxed structure and ground state", "method": {"name": "vdW-DF2", "program": "VASP 6.6.1", "in_general": "The crystal is relaxed with density functional theory in VASP, a plane-wave PAW code, using vdW-DF2, a nonlocal van der Waals functional, with spin. DFT starts from a learned potential's guess (PET-MAD or PET-OMat) where that lies near the starting structure, and from the starting structure too where the guess goes far. A few collinear magnetic orders are tried wherever a moment survives, and the relaxation keeps the starting symmetry unless such an order lowers it. All this is at 0 K, for perfectly ordered crystals, without zero-point energy, spin–orbit coupling or a Hubbard U. VASP gives the energies, forces and stresses, and our own optimiser moves the atoms and the cell, with the stress corrected for the finite cutoff."}, "structure": {"cell": {"a": 4.511}, "sites": [["Ta", "4a", 0, 0, 0], ["N", "4b", 0.5, 0.5, 0.5]], "relaxed_in": "vdW-DF2", "starting_structure": "a calculated one from the Materials Project", "before_relaxation": {"space_group": "Fm-3m", "cell": {"a": 4.423}, "sites": [["Ta", "4a", 0, 0, 0], ["N", "4b", 0.5, 0.5, 0.5]]}}, "values": {"volume_Å3_per_atom": 11.48, "density_g_per_cm3": 14.1, "formation_energy_eV_per_atom": -0.703, "band_gap_eV": 0.0, "magnetic_order": "none"}, "notes_on_the_results": {"notes": ["Relaxed TaN: space group Fm-3m, 2 atoms in the primitive cell, 11.48 Å³ per atom, 14.10 g/cm³", "Neighbours: Ta has 6 N at 2.26 Å and 12 Ta at 3.19 Å [TaN₆ octahedron]. N has 6 Ta at 2.26 Å.", "Formation energy: −0.703 eV per atom, from bcc Ta (space group Im-3m) and N₂ molecules.", "Magnetism: no moments. No lower state came from starting with parallel spins.", "Band gap (vdW-DF2): none, so it is a metal. The density of states at the Fermi level, averaged over about 0.1 eV, is 0.43 per eV per atom."]}, "run_times": {"this_calculation": ["VASP, vdW-DF2 single point, 3 runs (2 atoms, light settings): from 10 s (12×12×12 k-mesh) to 22 s (12×12×12 k-mesh, spin-polarised) on 16 vCPUs, summing to 52 s.", "The learned potential PET-OMat, finite-difference Hessian to precondition DFT's relaxation, 2 runs (2 atoms): 6 s each on 4 vCPUs (AMD EPYC).", "VASP, vdW-DF2 relaxation, 2 runs (2 atoms, 3 steps): 26 s (2,000 k-points) and 51 s (17×17×17 k-mesh) on 16 vCPUs (Intel Xeon).", "VASP, vdW-DF2 single point with band energies (2 atoms, 12×12×12 k-mesh, bands at 177 k-points): 24 s on 16 vCPUs (AMD EPYC).", "Together these used 42 vCPU-minutes."]}}